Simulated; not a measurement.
{"series": "the band offsets of amorphous HfO₂ on amorphous SiO₂ and of stacks of the same bonding, by the share of Zr among Hf and Zr", "what_changes": "the share of Zr among Hf and Zr", "about": "These values are gathered from the members' own records, and the series may have further members that aren't given here. A pair of members is compared in the methods that have both. The methods disagree on it if two put it in opposite orders, each by more than any stated margin, and it's otherwise too close to tell if one is within that margin. Signs are counted likewise. A percentage is null where the mean size is within the margin. Agreement between methods doesn't show that they're right.", "quantities": [{"quantity": "the barrier for holes at interface 1, in eV", "methods_and_checks": ["Plane-wave PAW DFT, with waves that fade out about a cutoff of 510 eV and end at 561, the one k-point (¼, ¼, ¼) and 0.01 eV of Gaussian smearing. The meta-GGA r²SCAN and the screened hybrid HSE06 each relaxed all the atoms, at a fixed lattice. A layer's band edges are calculated apart, in the same functional on a k-mesh, and lined up by the potential at its inner atoms. They are the bulk material's, and lack a thin layer's confinement, though a monolayer's are those of the lone sheet. A crystal's have r²SCAN's shift from spin–orbit coupling, which nothing else has, and a glass's lie in the tails of its bands. Against 36 measured valence offsets at insulators, HSE06 was 0.73 eV off on average (36% of their size), mostly too low. That missed our marks, but beat predicting no change between like cases. Against 21 measured barriers for electrons, counted from either edge of the channel, HSE06 was 0.62 eV off on average (19% of their size). That missed our marks, but beat predicting no change between like cases. Laboratories differ by over 1 eV on several of these pairs, and many samples have an interlayer that these stacks lack."], "members": [{"member": "0% (from amorphous HfO₂ into amorphous SiO₂)", "note": "This stack's HSE06 barrier for holes from amorphous HfO₂ into amorphous SiO₂, as a mean over its interfaces, is 0.37 eV (36%) under the median of 2 laboratories' measurements.", "HSE06": 0.84, "HISS": 0.94, "TASK": 0.85, "r²SCAN": 0.75}, {"member": "50% (from amorphous Hf₀.₅Zr₀.₅O₂ into amorphous SiO₂)", "HSE06": 0.78, "HISS": 0.89, "TASK": 0.78, "r²SCAN": 0.68}, {"member": "100% (from amorphous ZrO₂ into amorphous SiO₂)", "HSE06": 0.78, "HISS": 0.89, "TASK": 0.78, "r²SCAN": 0.66}], "agreement": {"margin": 0.05, "HISS against HSE06": {"on_each_member's_sign": {"agree": 3, "disagree": 0}, "on_each_pair's_order": {"agree": 0, "disagree": 0, "too_close_to_tell": 3}, "mean_difference": 0.107, "mean_absolute_difference_as_percent_of_the_mean_size": 13.3, "mean_absolute_difference_in_changes_between_members_as_percent_of_their_mean_size": null}, "TASK against HSE06": {"on_each_member's_sign": {"agree": 3, "disagree": 0}, "on_each_pair's_order": {"agree": 2, "disagree": 0, "too_close_to_tell": 1}, "mean_difference": 0.00333, "mean_absolute_difference_as_percent_of_the_mean_size": 0.4, "mean_absolute_difference_in_changes_between_members_as_percent_of_their_mean_size": null}, "r²SCAN against HSE06": {"on_each_member's_sign": {"agree": 3, "disagree": 0}, "on_each_pair's_order": {"agree": 2, "disagree": 0, "too_close_to_tell": 1}, "mean_difference": -0.103, "mean_absolute_difference_as_percent_of_the_mean_size": 12.9, "mean_absolute_difference_in_changes_between_members_as_percent_of_their_mean_size": null}}}, {"quantity": "the barrier for electrons at interface 1, in eV", "methods_and_checks": ["Plane-wave PAW DFT, with waves that fade out about a cutoff of 510 eV and end at 561, the one k-point (¼, ¼, ¼) and 0.01 eV of Gaussian smearing. The meta-GGA r²SCAN and the screened hybrid HSE06 each relaxed all the atoms, at a fixed lattice. A layer's band edges are calculated apart, in the same functional on a k-mesh, and lined up by the potential at its inner atoms. They are the bulk material's, and lack a thin layer's confinement, though a monolayer's are those of the lone sheet. A crystal's have r²SCAN's shift from spin–orbit coupling, which nothing else has, and a glass's lie in the tails of its bands. Against 36 measured valence offsets at insulators, HSE06 was 0.73 eV off on average (36% of their size), mostly too low. That missed our marks, but beat predicting no change between like cases. Against 21 measured barriers for electrons, counted from either edge of the channel, HSE06 was 0.62 eV off on average (19% of their size). That missed our marks, but beat predicting no change between like cases. Laboratories differ by over 1 eV on several of these pairs, and many samples have an interlayer that these stacks lack."], "members": [{"member": "0% (from amorphous HfO₂ into amorphous SiO₂)", "HSE06": 1.08, "HISS": 1.25, "TASK": 2.33, "r²SCAN": 1.17}, {"member": "50% (from amorphous Hf₀.₅Zr₀.₅O₂ into amorphous SiO₂)", "HSE06": 1.38, "HISS": 1.55, "TASK": 2.72, "r²SCAN": 1.47}, {"member": "100% (from amorphous ZrO₂ into amorphous SiO₂)", "HSE06": 1.63, "HISS": 1.8, "TASK": 3.04, "r²SCAN": 1.71}], "agreement": {"margin": 0.05, "HISS against HSE06": {"on_each_member's_sign": {"agree": 3, "disagree": 0}, "on_each_pair's_order": {"agree": 3, "disagree": 0}, "mean_difference": 0.17, "mean_absolute_difference_as_percent_of_the_mean_size": 12.5, "mean_absolute_difference_in_changes_between_members_as_percent_of_their_mean_size": 0.0}, "TASK against HSE06": {"on_each_member's_sign": {"agree": 3, "disagree": 0}, "on_each_pair's_order": {"agree": 3, "disagree": 0}, "mean_difference": 1.33, "mean_absolute_difference_as_percent_of_the_mean_size": 97.8, "mean_absolute_difference_in_changes_between_members_as_percent_of_their_mean_size": 29.1}, "r²SCAN against HSE06": {"on_each_member's_sign": {"agree": 3, "disagree": 0}, "on_each_pair's_order": {"agree": 3, "disagree": 0}, "mean_difference": 0.0867, "mean_absolute_difference_as_percent_of_the_mean_size": 6.4, "mean_absolute_difference_in_changes_between_members_as_percent_of_their_mean_size": 1.8}}}, {"quantity": "the barrier for holes at interface 2, in eV", "methods_and_checks": ["Plane-wave PAW DFT, with waves that fade out about a cutoff of 510 eV and end at 561, the one k-point (¼, ¼, ¼) and 0.01 eV of Gaussian smearing. The meta-GGA r²SCAN and the screened hybrid HSE06 each relaxed all the atoms, at a fixed lattice. A layer's band edges are calculated apart, in the same functional on a k-mesh, and lined up by the potential at its inner atoms. They are the bulk material's, and lack a thin layer's confinement, though a monolayer's are those of the lone sheet. A crystal's have r²SCAN's shift from spin–orbit coupling, which nothing else has, and a glass's lie in the tails of its bands. Against 36 measured valence offsets at insulators, HSE06 was 0.73 eV off on average (36% of their size), mostly too low. That missed our marks, but beat predicting no change between like cases. Against 21 measured barriers for electrons, counted from either edge of the channel, HSE06 was 0.62 eV off on average (19% of their size). That missed our marks, but beat predicting no change between like cases. Laboratories differ by over 1 eV on several of these pairs, and many samples have an interlayer that these stacks lack."], "members": [{"member": "0% (from amorphous HfO₂ into amorphous SiO₂)", "note": "This stack's HSE06 barrier for holes from amorphous HfO₂ into amorphous SiO₂, as a mean over its interfaces, is 0.37 eV (36%) under the median of 2 laboratories' measurements.", "HSE06": 0.46, "HISS": 0.58, "TASK": 0.48, "r²SCAN": 0.39}, {"member": "50% (from amorphous Hf₀.₅Zr₀.₅O₂ into amorphous SiO₂)", "HSE06": 0.48, "HISS": 0.61, "TASK": 0.49, "r²SCAN": 0.4}, {"member": "100% (from amorphous ZrO₂ into amorphous SiO₂)", "HSE06": 0.46, "HISS": 0.58, "TASK": 0.46, "r²SCAN": 0.37}], "agreement": {"margin": 0.05, "HISS against HSE06": {"on_each_member's_sign": {"agree": 3, "disagree": 0}, "on_each_pair's_order": {"agree": 0, "disagree": 0, "too_close_to_tell": 3}, "mean_difference": 0.123, "mean_absolute_difference_as_percent_of_the_mean_size": 26.4, "mean_absolute_difference_in_changes_between_members_as_percent_of_their_mean_size": null}, "TASK against HSE06": {"on_each_member's_sign": {"agree": 3, "disagree": 0}, "on_each_pair's_order": {"agree": 0, "disagree": 0, "too_close_to_tell": 3}, "mean_difference": 0.01, "mean_absolute_difference_as_percent_of_the_mean_size": 2.1, "mean_absolute_difference_in_changes_between_members_as_percent_of_their_mean_size": null}, "r²SCAN against HSE06": {"on_each_member's_sign": {"agree": 3, "disagree": 0}, "on_each_pair's_order": {"agree": 0, "disagree": 0, "too_close_to_tell": 3}, "mean_difference": -0.08, "mean_absolute_difference_as_percent_of_the_mean_size": 17.1, "mean_absolute_difference_in_changes_between_members_as_percent_of_their_mean_size": null}}}, {"quantity": "the barrier for electrons at interface 2, in eV", "methods_and_checks": ["Plane-wave PAW DFT, with waves that fade out about a cutoff of 510 eV and end at 561, the one k-point (¼, ¼, ¼) and 0.01 eV of Gaussian smearing. The meta-GGA r²SCAN and the screened hybrid HSE06 each relaxed all the atoms, at a fixed lattice. A layer's band edges are calculated apart, in the same functional on a k-mesh, and lined up by the potential at its inner atoms. They are the bulk material's, and lack a thin layer's confinement, though a monolayer's are those of the lone sheet. A crystal's have r²SCAN's shift from spin–orbit coupling, which nothing else has, and a glass's lie in the tails of its bands. Against 36 measured valence offsets at insulators, HSE06 was 0.73 eV off on average (36% of their size), mostly too low. That missed our marks, but beat predicting no change between like cases. Against 21 measured barriers for electrons, counted from either edge of the channel, HSE06 was 0.62 eV off on average (19% of their size). That missed our marks, but beat predicting no change between like cases. Laboratories differ by over 1 eV on several of these pairs, and many samples have an interlayer that these stacks lack."], "members": [{"member": "0% (from amorphous HfO₂ into amorphous SiO₂)", "HSE06": 1.45, "HISS": 1.61, "TASK": 2.7, "r²SCAN": 1.53}, {"member": "50% (from amorphous Hf₀.₅Zr₀.₅O₂ into amorphous SiO₂)", "HSE06": 1.68, "HISS": 1.83, "TASK": 3.01, "r²SCAN": 1.74}, {"member": "100% (from amorphous ZrO₂ into amorphous SiO₂)", "HSE06": 1.95, "HISS": 2.1, "TASK": 3.36, "r²SCAN": 2.0}], "agreement": {"margin": 0.05, "HISS against HSE06": {"on_each_member's_sign": {"agree": 3, "disagree": 0}, "on_each_pair's_order": {"agree": 3, "disagree": 0}, "mean_difference": 0.153, "mean_absolute_difference_as_percent_of_the_mean_size": 9.1, "mean_absolute_difference_in_changes_between_members_as_percent_of_their_mean_size": 2.0}, "TASK against HSE06": {"on_each_member's_sign": {"agree": 3, "disagree": 0}, "on_each_pair's_order": {"agree": 3, "disagree": 0}, "mean_difference": 1.33, "mean_absolute_difference_as_percent_of_the_mean_size": 78.5, "mean_absolute_difference_in_changes_between_members_as_percent_of_their_mean_size": 32.0}, "r²SCAN against HSE06": {"on_each_member's_sign": {"agree": 3, "disagree": 0}, "on_each_pair's_order": {"agree": 3, "disagree": 0}, "mean_difference": 0.0633, "mean_absolute_difference_as_percent_of_the_mean_size": 3.7, "mean_absolute_difference_in_changes_between_members_as_percent_of_their_mean_size": 6.0}}}]}